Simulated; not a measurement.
{"formula": "CsAgCu2Br4", "space_group": "I222", "property": "refractive index and optical absorption", "method": {"name": "r²SCAN+rVV10 by independent particles, moved to HSE06's gap, without excitons, local fields, phonons or spin–orbit coupling", "program": "dft", "known_error": "In our tests on 54 crystals with direct gaps over 1.2 eV, it missed the refractive index measured below the gap by 3% on average, while Abbe numbers were about a quarter too high, and absorption near the edge was often only half the measured."}, "notes": ["The onsets share the error of HSE06's gap. In our tests on 80 compounds of Cu or Ag, HSE06 missed the measured gap by 0.35 eV on average, and was usually too narrow.", "The remaining notes are on the crystal's structure and ground state.", "r²SCAN binds monovalent Cu in halides too weakly against divalent Cu and the metal, by 0.3 to 0.5 eV for each Cu atom in our tests against measurement. So it makes the real CuCl, CuBr and CuI unstable, and halides with less Cu too stable.", "r²SCAN+rVV10 puts Cu's and Ag's filled d levels too high, so such a compound's gap is typically 1 to 2 eV too narrow, and can close."], "structure": {"cell": {"a": 6.815, "b": 8.437, "c": 8.671}, "sites": [["Cs", "2a", 0, 0, 0], ["Ag", "2c", 0, 0, 0.5], ["Cu", "4j", 0, 0.5, 0.1469], ["Br", "8k", 0.2496, 0.1738, 0.3247]], "relaxed_in": "r²SCAN+rVV10", "starting_structure": "a calculated one from the Alexandria database"}, "values": {"refractive_index_at_long_wavelengths": 1.86, "electronic_permittivity": 3.46, "refractive_index_at_589_nm": 1.91, "refractive_index_at_589_nm_by_polarisation": {"along a": 1.93, "along b": 1.89, "along c": 1.9}, "birefringence_at_long_wavelengths": 0.042, "birefringence_at_589_nm": 0.043, "abbe_number": 24, "onset_of_direct_absorption_at_1_per_μm_eV": 4.14, "onset_above_band_gap_eV": 0.82, "onset_of_direct_absorption_at_10_per_μm_eV": 4.6, "direct_absorption_at_589_nm_per_μm": 0, "efficiency_of_an_ideal_solar_cell_0.5_μm_thick_by_direct_absorption_percent": 0.0}, "ground_state": {"method": "r²SCAN+rVV10", "program": "dft", "energy_above_hull_meV_per_atom": 57, "magnetic_order": "none"}, "notes_on_the_results": {"notes": ["Every transition is moved up by 1.26 eV, which makes the least direct gap 3.91 eV, as in HSE06. The band gap in HSE06 is 3.33 eV, and without phonons nothing is absorbed between the two.", "The transition across r²SCAN+rVV10's least direct gap, at Γ, is weak: its Kane energy 2|p|²/m is 0.11 eV, as a mean over polarisations (0.00 along a, 0.00 along b and 0.32 along c). The first transition at that point whose mean Kane energy is 1 eV or more lies 1.23 eV higher.", "Some polarisation reaches 1 per μm at 3.99 eV, and at 4.35 eV all of them do, a spread of 0.36 eV. By axis, it is first reached at 4.27 eV along a, 4.35 eV along b and 3.99 eV along c.", "Up to 11 eV, the mean ε₂, smoothed by 0.1 eV, has peaks of 2.9 at 4.7 eV, 2.6 at 6.3 eV, 3.5 at 7.3 eV and 4.7 at 9.1 eV."]}, "run_times": {"this_property": ["HSE06 single point with band energies (8 atoms, 45 k-points, bands at 5 k-points): 10 s on 16 vCPUs (AMD EPYC).", "r²SCAN+rVV10 single point with independent-particle optics (8 atoms, 4×4×4 k-mesh, 91 bands, k·p interpolation between the k-points): 63 s on 4 vCPUs (Intel Xeon).", "r²SCAN+rVV10 single point with independent-particle optics (8 atoms, 4×4×4 k-mesh, 1 k-point for the optics, 19 empty bands): 40 s on 4 vCPUs (Intel Xeon).", "Together these used 9.5 vCPU-minutes."]}}